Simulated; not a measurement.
{"formula": "MgTi2O5", "space_group": "Cmcm", "property": "point defect", "of": {"defect": "Nb on Ti's site"}, "method": {"name": "DD-RSH-CAM supercell at one k-point, with the atoms held where r²SCAN left them after a search in PBEsol, and corrected for its size", "program": "Our DFT code for the hybrid's energies, with VASP 6.6.1 for the search and the defect's orbitals, our DFT code for the band gap and the permittivities, and pydefect 0.10.1 for the correction", "known_error": "Seventeen donors' levels were 0.19 eV from measured ones on average, but the six deeper than 0.1 eV were 0.4 off and the worst 1.7. Those checks against measurement, and any on this hybrid's levels in the notes, took its energies from VASP, and weren't repeated with our DFT code's, which are used here."}, "notes": ["Charges from +1 to −1 were calculated, in a supercell of 80 atoms whose images lie 9.7 Å apart. There, at one mean-value k-point, away from Γ, VASP relaxed eight defect structures with PBEsol, and then, with r²SCAN, the best at each charge that the defect held. A relaxation stops, often at its first step in the second functional, once it is predicted to gain under 4 meV more in the first or 8 meV in the second, and that gain is counted. One that runs out of steps may have up to 50 meV left. The size correction (after Kumagai and Oba) uses a static permittivity of 19 to 27 by axis.", "Where Nb has a partly filled d or f shell, its levels are less sure, since its structures and spins are r²SCAN's, and a hybrid too can misplace such a shell.", "Only the nearest neighbours are listed, so longer bonds may be left out.", "The remaining notes are on the crystal's structure and ground state.", "In a wide-gap oxide of Ti, V, Nb, Ta, Mo or W, the gap in r²SCAN is typically 0 to 15% below the measured edge of absorption, by our tests."], "caution": "Some of these results are doubtful; see the notes after them.", "structure": {"cell": {"a": 3.729, "b": 9.725, "c": 10.015}, "sites": [["Mg", "4c", 0, 0.196, 0.25], ["Ti", "8f", 0, 0.1328, 0.5672], ["O", "4c", 0, 0.7832, 0.25], ["O", "8f", 0, 0.0465, 0.113], ["O", "8f", 0, 0.3137, 0.0623]], "relaxed_in": "r²SCAN", "starting_structure": "a calculated one from the Materials Project"}, "values": {"host_band_gap_eV": 5.93, "stable_charges": [1, 0], "further_charges_may_be_stable": true, "transition_levels": [{"charges": "+1/0", "above_valence_band_eV": 5.03, "below_conduction_band_eV": 0.9}]}, "ground_state": {"method": "r²SCAN", "program": "our DFT code", "energy_above_hull_meV_per_atom": 0, "magnetic_order": "none"}, "notes_on_the_results": {"notes": ["VASP then ran DD-RSH-CAM on two of the defect's structures and on the perfect cell, with the atoms held. Those are the states that were stable in r²SCAN or might become so, and the hybrid hasn't tested any other charge. The valence-band top is the perfect cell's highest level, moved by r²SCAN's step from its k-point to the true top, and the gap of 5.9 eV is DD-RSH-CAM's by our DFT code. DD-RSH-CAM's share of exact exchange falls from 100% at short range to 21% at long range, which is the inverse of the crystal's electronic permittivity, and is half way between at 0.3 Å. Where a band edge is made of d levels whose shell isn't full, DD-RSH-CAM's gap can be far too wide: by 1 to 3 eV in the monoxides from MnO to NiO (Liu et al., 2020, J. Phys.: Condens. Matter 32, 015502). In our tests it is 0.7 eV too wide in TiO₂, whose shell is empty, and in LiCoO₂, whose cobalt has no moment, it is 6.5 eV where HSE06 gives 4.2. Our DFT code then ran each of VASP's DD-RSH-CAM supercells again, with its own PAW files, starting from VASP's spins, and sought no other spin. The hybrid's energies and forces, the potentials for its size corrections and the perfect cell's levels are all our DFT code's. VASP's runs give only the shapes and heights of the defect's orbitals, which decide whether a state counts, and the atoms' shares of the spin.", "As the Fermi level rises through the gap, the defect's charge goes from +1 to 0. (+1/0) lies 5.03 eV above the valence-band top and 0.90 eV below the conduction-band bottom. No negative state was found to be stable in the gap (but no starting structure put a second electron into the first one's distortion).", "Counting from the valence-band top, the study from r²SCAN's energies, in HSE06's gap of 4.5 eV, has (+1/0) at 4.04 eV. That puts (+1/0) 0.44 eV below HSE06's conduction-band bottom. That study's energy at a charge of 0 isn't plain r²SCAN's, whose self-interaction tends to spread a carrier. The trapped electron's energy is taken from its orbital, as calculated in the same structure without that carrier. That study's figures are by VASP.", "At a charge of +1, it has 6 O at 1.87 to 2.17 Å, where Ti had 6 O at 1.80 to 2.19 Å. At a charge of 0, with one unpaired electron and 91% of the atoms' spin on one Ti, it has 6 O at 1.86 to 2.20 Å, where Ti had 6 O at 1.80 to 2.19 Å.", "At a charge of 0, DD-RSH-CAM leaves a force of 2.4 eV/Å, net of any in the perfect cell, on an atom, so that state might gain up to some tenths of an eV by relaxing. With self-interaction taken out, the study in r²SCAN traps an electron 0.44 eV from the conduction-band bottom, at a charge of 0. Methods can differ by half an eV or more on such a carrier, even on one structure."]}, "run_times": {"this_property": ["Our DFT code, r²SCAN DFPT permittivity and Born charges with their ground state (16 atoms, 48 k-points, further k-points of its own for the field's response): 10 s on 16 vCPUs (AMD EPYC).", "Our DFT code, RPA@r²SCAN dielectric matrix at one q-point with its ground state (16 atoms, 5 k-points, 757 empty bands, 150 eV screening cutoff): 12 s on 16 vCPUs (AMD EPYC).", "Our DFT code, DD-RSH-CAM single point (16 atoms, 30 k-points): 30 s on 16 vCPUs (AMD EPYC).", "Our DFT code, DD-RSH-CAM's screened stand-in single point with band energies (16 atoms, 30 k-points, bands at 3 k-points): 44 s on 16 vCPUs (AMD EPYC).", "Our DFT code, r²SCAN single point (16 atoms, 48 k-points): 5 s on 4 vCPUs (AMD EPYC).", "Our DFT code, HSE06 single point with band energies (16 atoms, 30 k-points, bands at 3 k-points): 40 s on 16 vCPUs (AMD EPYC).", "Our DFT code, r²SCAN single point with band energies (16 atoms, 108 k-points, bands at 4 k-points): 7 s on 4 vCPUs (AMD EPYC).", "Our DFT code, r²SCAN DFPT Γ-point phonons, permittivity and Born charges with their ground state (16 atoms, 48 k-points, further k-points of its own for the field's response): 28 s on 16 vCPUs (AMD EPYC).", "pydefect, finite-size charge corrections, 16 runs: 2 to 4 s each on 4 vCPUs, summing to 45 s.", "Our DFT code, DD-RSH-CAM single point of a supercell, 3 runs (80 atoms, 1 k-point): from 9.8 min to 17 min on 4 vCPUs (Intel Xeon), summing to 36 min.", "Its runs, timed or not, include those on the perfect crystal, and the semilocal search for the defect's structures."]}}